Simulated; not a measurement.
{"formula": "MoNi12Ge3", "space_group": "P4/mmm", "property": "relaxed structure and formation energy", "method": {"name": "r²SCAN", "program": "dft", "known_error": "On alloys and other crystals with few anions or none in our tests, it missed measured formation enthalpies by 0.05 eV per atom and volumes by 1.5% on average. Its competing phases and elements may have used any of our builds. Put on one zero, their energies agreed within 0.13 meV per atom in nine of ten, but about one magnetic run in fifty ended in another state."}, "notes": ["A learned potential took the relaxation's first steps, and DFT finished it. No distortion of lower symmetry was looked for, except any that an order of spins or orbitals brings, so the crystal may be unstable against one.", "The hull is built from a list of measured and predicted phases of these elements, in the same method. Most of those were relaxed by a learned potential and then loosely by DFT, which in a few left the potential's cell as it was.", "In our tests the cohesive energies of 22 transition metals missed by 0.4 eV per atom on average, and a compound carries its elements' errors in proportion.", "The states at the Fermi level are averaged over about 0.1 eV.", "A label such as Ni1 counts that element's sites, in the structure's order.", "The formation energy is relative to bcc Mo, ferromagnetic fcc Ni and diamond Ge.", "Our list of phases has no other structure of this formula, so none was compared."], "values": {"formation_energy_eV_per_atom": -0.169, "energy_above_hull_meV_per_atom": 28, "cohesive_energy_eV_per_atom": 4.74, "band_gap_eV": 0.0, "states_at_fermi_level_per_eV_per_atom": 0.58, "unenhanced_sommerfeld_coefficient_mJ_per_K2_per_mol_of_atoms": 1.37, "density_g_per_cm3": 9.45, "volume_Å3_per_atom": 11.18, "magnetic_order": "none", "dimensions_of_bonding": 3, "is_polar": false, "nearest_neighbours_Å": {"Ni–Ge": 2.46, "Ni–Ni": 2.5, "Mo–Ni": 2.51}, "neighbours": {"Mo": "12 Ni (4 at 2.51 and 8 at 2.52 Å) [cuboctahedron]", "Ni1": "4 Mo at 2.51 Å and 8 Ni at 2.52 Å [cuboctahedron]", "Ni2 and Ni3": "8 Ni at 2.50 to 2.51 Å and 4 Ge at 2.51 Å [cuboctahedron]", "Ni4": "8 Ni (6 at 2.51 and 2 at 2.52 Å), 2 Mo at 2.52 Å and 2 Ge at 2.55 Å [cuboctahedron]", "Ni5": "4 Ge (2 at 2.46 and 2 at 2.50 Å) and 8 Ni (2 at 2.50 and 6 at 2.51 Å) [cuboctahedron]", "Ge1 and Ge2": "12 Ni at 2.46 to 2.55 Å [cuboctahedron]"}, "shortest_distances_of_other_pairs_Å": {"Ge–Ge": 3.47, "Mo–Mo": 3.55, "Mo–Ge": 3.63}, "lowest_mixture_of_other_formulas": [{"formula": "Ni3Ge", "space_group": "Pm-3m", "share_of_atoms": 0.75, "formation_energy_eV_per_atom": -0.244, "structure_is_from": "the Materials Project"}, {"formula": "MoNi3", "space_group": "Pmmn", "share_of_atoms": 0.25, "formation_energy_eV_per_atom": -0.054, "structure_is_from": "the Materials Project"}], "energy_above_that_mixture_meV_per_atom": 28}, "structure": {"cell": {"a": 3.549, "c": 14.201}, "sites": [["Mo", "1a", 0, 0, 0], ["Ni", "1c", 0.5, 0.5, 0], ["Ni", "1d", 0.5, 0.5, 0.5], ["Ni", "2h", 0.5, 0.5, 0.2508], ["Ni", "4i", 0, 0.5, 0.1261], ["Ni", "4i", 0, 0.5, 0.3758], ["Ge", "1b", 0, 0, 0.5], ["Ge", "2g", 0, 0, 0.2555]], "relaxed_in": "r²SCAN", "before_relaxation": {"source": "a calculated one from the Alexandria database", "space_group": "P4/mmm", "cell": {"a": 3.593, "c": 14.369}, "sites": [["Mo", "1a", 0, 0, 0], ["Ni", "1c", 0.5, 0.5, 0], ["Ni", "1d", 0.5, 0.5, 0.5], ["Ni", "2h", 0.5, 0.5, 0.2504], ["Ni", "4i", 0, 0.5, 0.1256], ["Ni", "4i", 0, 0.5, 0.3757], ["Ge", "1b", 0, 0, 0.5], ["Ge", "2g", 0, 0, 0.2555]]}}, "notes_on_the_results": {"notes": ["No lower state came from starting with parallel or opposed spins."]}, "run_times": {"relaxation_and_ground_state": ["The learned potential PET-OMat, first guess at the structure, which DFT may not use (16 atoms): 11 s on 4 vCPUs (AMD EPYC).", "r²SCAN single point, 7 runs (16 atoms): from 14 s (196 k-points, light settings) to 57 s (196 k-points, spin-polarised, light settings) on 4 vCPUs (Intel Xeon), summing to 3.9 min.", "r²SCAN single point, 5 runs: from 14 s (32 atoms, 100 k-points, spin-polarised, light settings) to 64 s (32 atoms, 128 k-points, spin-polarised, light settings) on 16 vCPUs, summing to 2.9 min.", "r²SCAN relaxation (16 atoms, 256 k-points, 5 steps): 7 s on 16 vCPUs (AMD EPYC).", "r²SCAN single point with band energies (16 atoms, 256 k-points, bands at 141 k-points): 13 s on 16 vCPUs (AMD EPYC).", "Together these used 67 vCPU-minutes."]}}